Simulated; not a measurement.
{"formula": "As2Te3", "space_group": "C2/m", "property": "a dopant's or impurity's charge states, levels and formation energy", "of": {"defect": "S on Te's site", "site": ["Te", "4i", 0.2785, 0, 0.3361]}, "series": ["Guests on Te's site in As2Te3 (C2/m)", "S on Te's site in different crystals"], "results": {"r²SCAN+rVV10": {"method": {"name": "r²SCAN+rVV10 supercell at one k-point, searched from several starting structures in PBEsol, corrected for its size, and set against HSE06's band edges, with the energies of the states that are stable or nearly so from a larger supercell of 100 atoms at four k-points", "program": "VASP 6.6.1 for the supercells and the alignment of the band edges, and our DFT code for the host's permittivities, gap in HSE06 and competing phases, with our own scripts for the search, the relaxations and the size correction", "known_error": "As it's run here, against 16 measured levels of s and p elements on a site (12 in Si or Ge), this method was 0.09 eV off on average, or 7% of the gap (34% at worst), where guessing mid-gap is 31% off. That passed our mark. It gave no value for 2 more. For impurities of all sorts it missed our pass mark in Ge, since it lacked over a fifth of the levels and it often mistook the change from one guest to another: 29 levels were 24% of the gap off on average, and mostly too high. The tests of the method as it's run here weren't blind: the calculation, and our rules for which values count, were refined after results on those cases had been seen, though nothing was fitted to them. Formation energies were checked only for 8 interstitial 3d metals in Si, and were 0.43 eV (16%) from measured ones on average, and mostly too low.", "formation_energies": "They are VASP's, all lowered by 0.01 eV, which is our DFT code's difference from it on single points at a charge of 0, each with its own elements. That is because VASP's PAW files here are lighter."}, "values": {"host_band_gap_in_HSE06_eV": 0.76, "stable_charges": null, "transition_levels": [{"charges": "0/-1", "above_valence_band_eV": null, "below_conduction_band_eV": null}, {"charges": "-1/-2", "above_valence_band_eV": null, "below_conduction_band_eV": null}], "formation_energy_with_fermi_level_at_valence_band_top_eV": {"+2": 0.83, "0": 0.14, "-1": null, "-2": 1.62}, "formation_energy_with_fermi_level_in_mid_gap_eV": null, "growth_for_these_energies": {"favours_the_defect": "most", "chemical_potentials_from_elements_at_0_K_eV": {"S": -0.31, "Te": 0.0}, "in_equilibrium_with": ["elemental Te", "solid As₄S₄ from the Materials Project"]}, "unpaired_electrons": {"0": 0, "-1": 1, "-2": 0}}, "bader_charges": {"method": "Bader's partition of r²SCAN+rVV10's density in our DFT code, on VASP's structures and spins, in units of e. They are usually much smaller than formal charges.", "by_the_cell's_charge": {"0": {"guest": -0.63, "atom_that_it_replaces": -0.11, "nearest_neighbours": [{"element": "As", "count": 1, "mean_charge": 0.38, "in_the_perfect_crystal": 0.08}]}, "−2": {"guest": -0.69, "atom_that_it_replaces": -0.11, "nearest_neighbours": [{"element": "As", "count": 2, "mean_charge": 0.4, "in_the_perfect_crystal": 0.23}]}}}, "second_code": {"method": "Our DFT code repeated the stable states in r²SCAN+rVV10 as single points on VASP's structures and spins, with its own PAW files and its own energies of the elements. It then searched each for a lower electronic state, with the spin free and the atoms held. The structures, the band edges, any change in a larger supercell and any hydrogen-like estimate are taken from the first calculation, so those aren't checked.", "search_by_charge": {"0": "It found no state more than 0.05 eV lower.", "−2": "It found no state more than 0.05 eV lower."}}}, "HSE06": {"method": {"name": "HSE06 supercell at one k-point, with the atoms relaxed from where r²SCAN+rVV10 left them after a search in PBEsol, and corrected for its size, with r²SCAN+rVV10's changes of energy in a larger supercell of 100 atoms at four k-points", "program": "Our DFT code, after the semilocal runs in VASP 6.6.1, with our own scripts for the search, the relaxations and the size correction", "known_error": "As it's run here, against 18 measured levels of s and p elements on a site (13 in Si or Ge), this method was 0.08 eV off on average, or 9% of the gap (36% at worst), and mostly too high, where guessing mid-gap is 32% off. That passed our mark. For impurities of all sorts it missed our pass mark in Ge, since it lacked over a fifth of the levels and it often mistook the change from one guest to another: 30 levels were 24% of the gap off on average, and mostly too high. The tests of the method as it's run here weren't blind: the calculation, and our rules for which values count, were refined after results on those cases had been seen, though nothing was fitted to them."}, "values": {"host_band_gap_eV": 0.73, "stable_charges": null, "transition_levels": [{"charges": "0/-2", "above_valence_band_eV": null, "below_conduction_band_eV": null}]}}, "DD-RSH-CAM": {"method": {"name": "DD-RSH-CAM supercell at one k-point, with the atoms relaxed from where r²SCAN+rVV10 left them after a search in PBEsol, and corrected for its size, with r²SCAN+rVV10's changes of energy in a larger supercell of 100 atoms at four k-points", "program": "Our DFT code, after the semilocal runs in VASP 6.6.1, with our own scripts for the search, the relaxations and the size correction", "known_error": "As it's run here, against 16 measured levels of s and p elements on a site (13 in Si or Ge), this method was 0.10 eV off on average, or 10% of the gap (42% at worst), and mostly too high, where guessing mid-gap is 31% off. That passed our mark. It gave no value for 2 more. For impurities of all sorts it missed our pass mark in Ge, since it lacked over a fifth of the levels and it often mistook the change from one guest to another: 30 levels were 23% of the gap off on average, and mostly too high. The tests of the method as it's run here weren't blind: the calculation, and our rules for which values count, were refined after results on those cases had been seen, though nothing was fitted to them."}, "values": {"host_band_gap_eV": 0.6, "stable_charges": [0], "further_charges_may_be_stable": true, "transition_levels": []}}}, "explaining_quantities": {"about": "These are for the first supercell, and the charges that came out stable, except those whose energy is only an estimate. Each functional relaxes from the last one's structure, and stops once it's predicted to gain under 8 meV more (16 in r²SCAN, after its first step), so distances may be a few hundredths of an Å off its own minimum, or still the last one's. One k-point can split bonds that should be equal, by as much as 6% for a soft centre in a narrow gap, and so a splitting of that size doesn't show a real distortion. A guest's move off its site may be false too. Orbitals are Kohn–Sham ones at the supercell's one k-point, which misses the band edges, and count from that functional's own valence-band top with no correction for the cell's charge, so they aren't transition levels. The nearest atoms needn't all be bonded.", "host_band_edges_on_r²SCAN+rVV10's_structure_with_the_mean_potentials_aligned": {"r²SCAN+rVV10": {"valence_band_top_eV": 0.0, "conduction_band_bottom_eV": 0.52}, "HSE06": {"valence_band_top_eV": -0.15, "conduction_band_bottom_eV": 0.61}}, "host_static_permittivity_in_r²SCAN_principal_values": [21.2, 119.8, 139.8], "r²SCAN+rVV10": {"moments_and_shares": "within VASP's atomic spheres", "nearest_atoms_of_the_replaced_atom_Å": {"As": [2.61, 2.93, 2.93]}, "by_charge": {"0": {"is_settled": false, "nearest_atoms_Å": {"As": [2.74, 2.74]}, "guest_off_its_site_Å": 0.41, "largest_move_of_a_host_atom_Å": 0.14, "the_cell's_moment_μB": 0, "highest_filled_orbital": {"eV": -0.14, "percent_on_the_guest": 2}, "lowest_empty_orbital": {"eV": 0.62, "percent_on_the_guest": 0}}, "-2": {"is_settled": false, "nearest_atoms_Å": {"As": [2.33, 3.49]}, "guest_off_its_site_Å": 0.38, "largest_move_of_a_host_atom_Å": 0.97, "the_cell's_moment_μB": 0, "highest_filled_orbital": {"eV": 0.06, "percent_on_the_guest": 2}, "lowest_empty_orbital": {"eV": 0.67, "percent_on_the_guest": 0}}}}, "HSE06": {"moments_and_shares": "Hirshfeld's and Voronoi's, in our DFT code", "nearest_atoms_of_the_replaced_atom_Å": {"As": [2.59, 2.92, 2.92]}, "by_charge": {"0": {"is_settled": false, "nearest_atoms_Å": {"As": [2.72, 2.73]}, "guest_off_its_site_Å": 0.41, "largest_move_of_a_host_atom_Å": 0.15, "the_cell's_moment_μB": 0, "highest_filled_orbital": {"eV": -0.17, "percent_on_the_guest": 2}, "lowest_empty_orbital": {"eV": 0.9, "percent_on_the_guest": 0}}, "-2": {"is_settled": false, "nearest_atoms_Å": {"As": [3.55]}, "guest_off_its_site_Å": 0.4, "largest_move_of_a_host_atom_Å": 1.0, "the_cell's_moment_μB": 0, "highest_filled_orbital": {"eV": -0.04, "percent_on_the_guest": 1}, "lowest_empty_orbital": {"eV": 0.97, "percent_on_the_guest": 0}}}}, "DD-RSH-CAM": {"moments_and_shares": "Hirshfeld's and Voronoi's, in our DFT code", "nearest_atoms_of_the_replaced_atom_Å": {"As": [2.6, 2.93, 2.93]}, "by_charge": {"0": {"nearest_atoms_Å": {"As": [2.73, 2.73]}, "guest_off_its_site_Å": 0.42, "largest_move_of_a_host_atom_Å": 0.13, "the_cell's_moment_μB": 0, "highest_filled_orbital": {"percent_on_the_guest": 2}, "lowest_empty_orbital": {"eV": 0.77, "percent_on_the_guest": 0}}}}}, "structure": {"host": {"relaxed_in": "r²SCAN+rVV10", "relaxed_by": "our DFT code", "cell": {"a": 14.613, "b": 4.022, "c": 9.989, "beta": 94.73}, "sites": [["As", "4i", 0.1175, 0, 0.4386], ["As", "4i", 0.2951, 0, 0.8586], ["Te", "4i", 0.1283, 0, 0.9679], ["Te", "4i", 0.2785, 0, 0.3361], ["Te", "4i", 0.4653, 0, 0.7121]], "starting_structure": "a measured one from the Crystallography Open Database"}, "defect_in_r²SCAN+rVV10": {"supercell_vectors_Å": [[-0.856, 0.0, 9.952], [7.307, -10.054, 0.024], [7.307, 10.054, 0.024]], "the_16_nearest_atoms_from_the_guest_by_charge_Å": {"0, not settled": [["As", -2.03, 0.0, 0.87], ["As", -0.5, -1.98, -1.83], ["As", -0.49, 1.97, -1.83], ["Te", -3.17, -2.04, -0.55], ["Te", -3.17, 2.04, -0.55], ["As", 2.03, -1.98, 2.56], ["As", 2.04, 1.98, 2.56], ["Te", -1.4, 0.0, -3.62], ["Te", -0.44, 1.98, 3.34], ["Te", -0.45, -1.98, 3.34], ["Te", 0.34, 3.96, 0.17], ["Te", 0.34, -3.96, 0.17], ["Te", 2.08, -1.98, -2.81], ["Te", 2.08, 1.98, -2.81], ["Te", 4.22, 0.0, -0.47], ["As", -2.14, 4.01, 0.96]], "-2, not settled": [["As", -0.54, -1.72, -1.46], ["As", -0.55, 1.72, -1.46], ["As", -3.24, 0.0, 1.3], ["As", 1.66, 1.99, 2.64], ["As", 1.66, -2.0, 2.64], ["Te", -1.62, 0.0, -3.39], ["Te", 1.94, 1.94, -2.68], ["Te", 1.94, -1.94, -2.68], ["Te", 0.24, 3.9, 0.37], ["Te", 0.25, -3.9, 0.37], ["Te", -3.39, -2.05, -0.38], ["Te", -3.39, 2.05, -0.39], ["Te", -0.8, 1.96, 3.56], ["Te", -0.8, -1.97, 3.56], ["Te", 4.26, 0.0, -0.16], ["As", 0.92, 0.0, -4.51]]}}}, "notes": {"on all the methods": ["Charges from +2 to −2 were calculated, in a supercell of 50 atoms whose images lie 10.0 Å apart. There, at one mean-value k-point, away from Γ, VASP relaxed 119 defect structures with PBEsol, and then, with r²SCAN+rVV10, the best at each charge that the defect held. A relaxation stops, often at its first step in the second functional, once it is predicted to gain under 4 meV more in the first or 8 meV in the second (16 after its first step), and that gain is counted. One that runs out of steps may have up to 50 meV left. The size correction (after Kumagai and Oba) uses a static permittivity of 21 to 140 by axis. Of the structures in PBEsol, 40 began from random distortions on the reported site, at charges of +2, 0, −1 and −2, and 24 of these came to no usable end. Where PBEsol left other forms near the best there, the lowest few were relaxed in r²SCAN+rVV10 too. Last, four in PBEsol began from the best structure of a nearby charge. That stage, with its finds carried to nearby charges, lowered the first supercell's own state by 0.11 eV at +2. Since the first supercell's size can decide between close structures, one more of them, at a charge of 0, was relaxed in r²SCAN+rVV10 in a larger one too. No clearly lower state came of that. Each of three sites of Te had its own search through the charges. The numbers here are for the site Te2, on which the defect costs least in r²SCAN+rVV10, to within 0.1 eV, in mid-gap.", "The levels on the other sites are only for information, and are from r²SCAN+rVV10's energies in the first supercell, counted from HSE06's valence-band top. On Te1 it costs 0.12 eV more in mid-gap, and has no level in the gap. On Te3 it costs 0.21 eV more in mid-gap, and has no level in the gap.", "An electron that might trap itself beside it wasn't sought.", "Only the nearest neighbours are listed, so longer bonds may be left out.", "An element's sites are numbered in the order in which the structure lists them.", "Every value leaves out spin–orbit coupling, which in r²SCAN+rVV10 narrows the host's gap by 0.14 eV (26%).", "The host was relaxed with its symmetry kept. On a coarser k-mesh that both codes took, VASP's gap with the supercell's PAW files differs from our DFT code's in HSE06 by −0.042 eV (−5.5%), and in DD-RSH-CAM by −0.019 eV (−3.1%). The conduction-band bottom is set by our DFT code's gap, so depths below it from VASP's cells would change by as much against VASP's own.", "DD-RSH-CAM's share of exact exchange comes from the electronic permittivity in r²SCAN, and wasn't made self-consistent. Fitted to the screening in the random-phase approximation on r²SCAN's bands, its inverse range is 1.20 Å⁻¹.", "The search can still miss a lower structure. In 91 settled defects of a random sample, twelve further random starting structures at each charge that they held lowered the least energy at some Fermi level by over 0.1 eV in 11, in r²SCAN's first supercell. The median of those falls was 0.4 eV (17% of the gap), and the largest 1.9 eV. Counting unstable charges too, 27 of 424 states fell by over 0.1 eV. This record's values include no such further random structures.", "At a charge of +2, the stage with random starts replaced the search's earlier state, for a gain of under 0.5 eV. That earlier state didn't go on to any larger supercell or hybrid, where it could be the lower. ", "To scale any error here, 0.1 eV is 13% of this crystal's gap in HSE06. The tests and other runs of ours that the methods' notes cite mostly used earlier builds of the programs."], "on r²SCAN+rVV10": ["Aligned by the mean electrostatic potential, HSE06's valence-band top lies 0.15 eV below r²SCAN+rVV10's, and its conduction-band bottom 0.09 eV above r²SCAN+rVV10's, whose gap is 0.52 eV with the supercell's settings. Unless it is said below, a deep level stays put while those edges move, so its depth changes by that edge's shift.", "With r²SCAN+rVV10, VASP also relaxed the states that are stable or nearly so in a larger supercell, of 100 atoms whose images lie 14.6 Å apart, and corrected them likewise. That changed their energies by +0.52 eV at +2, +0.05 eV at 0, 0.00 eV at −1 and +0.03 eV at −2. In that cell they and the perfect crystal were last relaxed with four k-points in place of one, which by itself changed their energies by up to 0.03 eV. The results include those changes, while the structures and the relaxation that follows a capture are the first cell's. Any other charge takes the change of the nearest one that was repeated. Counting from the valence-band top, the first cell alone gave (0/−2) at 0.75 eV. Not all of that is settled.", "No positive state was found to be stable in the gap (though the crossing (+2/0) lies only 0.35 eV inside the valence band).", "The following capture's numbers are only for information, and aren't settled, since the energy of one of its two charges isn't. At a charge of −1 the defect can capture an electron from the conduction-band bottom, which frees 0.42 eV. Its luminescence isn't settled, since with the atoms held the charge of −2 didn't stay on the defect, so these numbers are only for information. The atoms then move, by 6.2 amu^½ Å in mass-weighted distance, and give 0.26 eV to phonons, so the emission peaks at 0.16 eV. Of that relaxation, 0.05 eV is the correction for the cell's size, mostly for the ions' polarisation beyond it. The motion and its forces are only those within the cell. By the forces that set off that motion, the phonons' mean energy is 12 meV, and so the Huang–Rhys factor is 22. That makes the band 0.13 eV wide at half its height in the cold, and 0.28 eV at 300 K. The two states' parabolas cross 0.02 eV up, which is the classical barrier to capture without light. Any error in HSE06's gap passes into these energies. This capture is at the level (−1/−2), 0.34 eV above the valence-band top and 0.42 eV below the conduction-band bottom. That isn't among the levels above, since the state at a charge of −1 misses being stable by 0.40 eV where it comes nearest. In that state, with one unpaired electron and 50% of the atoms' spin on one As and one Te, it has 2 As at 2.34 Å, where Te had 3 As at 2.64 to 2.94 Å (of which 1 As is now 3.34 Å away), and lies 0.4 Å off the site, and one As atom has moved 0.8 Å away from the defect's site.", "At a charge of −2 at least one starting structure didn't settle, or moved atoms too far out for this cell, and is left out. At a charge of −1 the search's last stage found a form 0.4 eV lower in PBEsol. It isn't counted, since it moved atoms too far out for this cell, may have distorted the crystal as a whole, or didn't settle in r²SCAN+rVV10, so such a state isn't ruled out, and the energy and levels at that charge may be off by as much.", "At a charge of −1 a lower form was found that couldn't be counted, so its energy and levels aren't settled. That charge may be the lowest in mid-gap, so the energy there isn't settled.", "These numbers aren't settled, and are only for information. The charges that came out stable are 0 and −2. With the Fermi level at the valence-band top, the formation energy came out at 1.28 eV at a charge of −1. Counted from the valence-band top, the runs put the level (0/−2) at 0.74 eV. In mid-gap the formation energy came out at 0.14 eV.", "The chemical potentials rest on energies at 0 K in r²SCAN+rVV10, by our DFT code, of the elements, the host and any competing phases, each relaxed within its symmetry and searched for lower magnetic states in small cells. Those phases were picked from lists of known and predicted crystals by earlier calculations and learned potentials' estimates, so one may have been missed. Unmeasured cells that seem to be only the host with a little of the guest weren't counted.", "The potentials depend on a compound that is made of molecules, and is counted as a solid at 0 K. If it's a gas in a real growth, the defect's cost could differ by an eV or more."], "on HSE06": ["Our DFT code then relaxed the perfect cell and four of the defect's structures in HSE06, on the same lattice but without dispersion forces. The perfect cell's atoms moved by up to 0.03 Å, which gained 0.08 eV, and the defect's structures were given the same moves beforehand. The valence-band top and the gap of 0.73 eV are HSE06's by our DFT code for the crystal's own cell, whose atoms were relaxed likewise, but on a k-mesh and with its symmetry kept. That narrowed the gap by 0.03 eV.", "The study in r²SCAN has these doubts. At a charge of −1 a lower form was found that couldn't be counted, so its energy and levels aren't settled. That charge may be the lowest in mid-gap, so the energy there isn't settled. The hybrid started only from its structures, so a level beside a charge of −1 isn't settled here either.", "At each structure's end our DFT code searched for a lower electronic state, with the net spin free. The atoms were held in that search, so it can miss a state that is lower only once they have moved. For the states that count it found none more than 0.03 eV lower.", "With r²SCAN+rVV10, VASP also relaxed the states that are stable or nearly so in a larger supercell, of 100 atoms whose images lie 14.6 Å apart, and corrected them likewise. That changed their energies by +0.52 eV at +2, +0.05 eV at 0, 0.00 eV at −1 and +0.03 eV at −2. In that cell they and the perfect crystal were last relaxed with four k-points in place of one, which by itself changed their energies by up to 0.03 eV. HSE06 wasn't run in that cell, and its energies at those charges are given the same changes. Any other charge takes the change of the nearest one that was repeated.", "As the Fermi level rises through the gap, the defect's charge seems to go from 0 to −2. (0/−2) isn't settled, and came out 0.70 eV above the valence-band top and 0.03 eV below the conduction-band bottom. It takes more than one electron at once (negative U), and there the charge −1 lies 0.47 eV higher. No positive state was found to be stable in the gap (though the crossing (+2/0) lies only 0.26 eV inside the valence band).", "Counting from the valence-band top, the study from r²SCAN+rVV10's energies, in HSE06's gap of 0.76 eV on r²SCAN's structure, has (0/−2) at 0.74 eV. Not all of that study's levels are settled.", "At a charge of −2, it has 2 As at 2.30 Å, where Te had 3 As at 2.62 to 2.93 Å (of which 1 As is now 3.55 Å away), and lies 0.4 Å off the site, and one As atom has moved 1.0 Å away from the defect's site.", "At a charge of +2 it can rearrange, but the best such structure that was found misses being stable by 0.52 eV where it comes nearest: it has 2 As at 2.22 to 2.45 Å, where Te had 3 As at 2.62 to 2.93 Å (of which 2 As are now 3.35 to 4.22 Å away), and lies 0.5 Å off the site, and one As atom has moved 1.1 Å away from the defect's site, and two Te have formed a bond of 2.95 Å.", "The defect's own relaxation in HSE06 gained 0.12 eV at +2, 0.01 eV at 0, 0.03 eV at −1 and 0.06 eV at −2.", "The following capture's numbers are only for information, and aren't settled, since one of its two states isn't counted as stable. At a charge of −1 the defect can capture an electron from the conduction-band bottom, which frees 0.50 eV. The atoms then move, by 7.6 amu^½ Å in mass-weighted distance, and give 0.34 eV to phonons, so the emission peaks at 0.16 eV. Of that relaxation, 0.06 eV is the correction for the cell's size, mostly for the ions' polarisation beyond it. The motion and its forces are only those within the cell. By the forces that set off that motion, the phonons' mean energy is 11 meV, and so the Huang–Rhys factor is 31. That makes the band 0.14 eV wide at half its height in the cold, and 0.32 eV at 300 K. The two states' parabolas cross 0.02 eV up, which is the classical barrier to capture without light. Any error in HSE06's gap passes into these energies. This capture is at the level (−1/−2), 0.23 eV above the valence-band top and 0.50 eV below the conduction-band bottom. That isn't among the levels above, since the state at a charge of −1 misses being stable by 0.47 eV where it comes nearest. In that state, with one unpaired electron and 50% of the atoms' spin on one As and one Te, it has 2 As at 2.31 Å, where Te had 3 As at 2.62 to 2.93 Å (of which 1 As is now 3.38 Å away), and lies 0.4 Å off the site, and one As atom has moved 0.8 Å away from the defect's site.", "At a charge of −2 at least one starting structure didn't settle, or moved atoms too far out for this cell, and is left out. At a charge of −1 the search's last stage found a form 0.4 eV lower in PBEsol. It isn't counted, since it moved atoms too far out for this cell, may have distorted the crystal as a whole, or didn't settle in r²SCAN+rVV10, so such a state isn't ruled out, and the energy and levels at that charge may be off by as much. That near the conduction-band bottom, and at so high a charge, (0/−2) may not lie in the gap at all, given the error of the correction for the cell's size."], "on DD-RSH-CAM": ["Our DFT code then relaxed the perfect cell and four of the defect's structures in DD-RSH-CAM, on the same lattice but without dispersion forces. The perfect cell's atoms moved by up to 0.02 Å, which gained 0.01 eV, and the defect's structures were given the same moves beforehand. The valence-band top and the gap of 0.60 eV are DD-RSH-CAM's by our DFT code for the crystal's own cell, whose atoms were relaxed likewise, but on a k-mesh and with its symmetry kept. That hardly changed the gap. DD-RSH-CAM's share of exact exchange falls from 100% at short range to 3% at long range, which is the inverse of the crystal's electronic permittivity, and is half way between at 0.4 Å.", "The study in r²SCAN has these doubts. At a charge of −1 a lower form was found that couldn't be counted, so its energy and levels aren't settled. That charge may be the lowest in mid-gap, so the energy there isn't settled. The hybrid started only from its structures, so a level beside a charge of −1 isn't settled here either.", "At each structure's end our DFT code searched for a lower electronic state, with the net spin free. The atoms were held in that search, so it can miss a state that is lower only once they have moved. For the states that count it found none more than 0.03 eV lower.", "With r²SCAN+rVV10, VASP also relaxed the states that are stable or nearly so in a larger supercell, of 100 atoms whose images lie 14.6 Å apart, and corrected them likewise. That changed their energies by +0.52 eV at +2, +0.05 eV at 0, 0.00 eV at −1 and +0.03 eV at −2. In that cell they and the perfect crystal were last relaxed with four k-points in place of one, which by itself changed their energies by up to 0.03 eV. DD-RSH-CAM wasn't run in that cell, and its energies at those charges are given the same changes. Any other charge takes the change of the nearest one that was repeated.", "The defect is neutral at every Fermi level, with no level found in the gap. No positive state was found to be stable in the gap (though the crossing (+2/0) lies only 0.36 eV inside the valence band). No negative state was found to be stable in the gap (though the crossing (0/−2) lies only 0.01 eV inside the conduction band).", "Counting from the valence-band top, the study from r²SCAN+rVV10's energies, in HSE06's gap of 0.8 eV, has (0/−2) at 0.74 eV. That puts (0/−2) 0.02 eV below HSE06's conduction-band bottom. Not all of that study's levels are settled.", "At a charge of −2 it can rearrange, but the best such structure that was found misses being stable by 0.01 eV where it comes nearest: it has 2 As at 2.31 Å, where Te had 3 As at 2.64 to 2.94 Å (of which 1 As is now 3.55 Å away), and lies 0.4 Å off the site, and one As atom has moved 1.0 Å away from the defect's site.", "The defect's own relaxation in DD-RSH-CAM gained 0.08 eV at +2, 0.01 eV at 0, 0.06 eV at −1 and 0.06 eV at −2.", "At a charge of −2 at least one starting structure didn't settle, or moved atoms too far out for this cell, and is left out. At a charge of −1 the search's last stage found a form 0.4 eV lower in PBEsol. It isn't counted, since it moved atoms too far out for this cell, may have distorted the crystal as a whole, or didn't settle in r²SCAN+rVV10, so such a state isn't ruled out, and the energy and levels at that charge may be off by as much."]}, "run_times": ["HSE06 single point, with a search for lower states, in our DFT code, 2 runs (50 atoms): 183 to 255 s each on 8 vCPUs (AMD EPYC, Intel Xeon).", "HSE06 relaxation, with a search for lower states, in our DFT code, 5 runs (50 atoms): 180 to 873 s each on 8 vCPUs (AMD EPYC, Intel Xeon).", "HSE06 band edges of the host in our DFT code (10 atoms): 23 s on 16 vCPUs (AMD EPYC).", "HSE06 relaxation of the host's own cell in our DFT code (10 atoms): 131 s on 8 vCPUs (Intel Xeon).", "HSE06 band edges of the host in our DFT code (10 atoms): 117 s on 8 vCPUs (Intel Xeon).", "DD-RSH-CAM single point, with a search for lower states, in our DFT code (50 atoms): 211 s on 8 vCPUs (AMD EPYC).", "DD-RSH-CAM relaxation, with a search for lower states, in our DFT code, 6 runs (50 atoms): 169 to 907 s each on 8 vCPUs (AMD EPYC, Intel Xeon).", "DD-RSH-CAM band edges of the host in our DFT code (10 atoms): 25 s on 16 vCPUs (AMD EPYC).", "DD-RSH-CAM relaxation of the host's own cell in our DFT code (10 atoms): 118 s on 8 vCPUs (Intel Xeon).", "DD-RSH-CAM band edges of the host in our DFT code (10 atoms): 53 s on 8 vCPUs (AMD EPYC).", "HSE06 single point of a reference in our DFT code, 2 runs (3 to 32 atoms): 22 to 44 s each on 8 vCPUs (AMD EPYC).", "r²SCAN+rVV10 single point, with a search for lower states, in our DFT code, 3 runs (50 atoms): 56 to 134 s each on 8 vCPUs (AMD EPYC, Intel Xeon).", "r²SCAN+rVV10 single point of a reference in our DFT code, 2 runs (3 to 32 atoms): 6 to 12 s each on 8 vCPUs (AMD EPYC)."]}